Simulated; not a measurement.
{"material": "amorphous Hf₄₆Zr₃₅Si₁₉ oxide", "family": "amorphous high-κ oxides", "design": {"base": "Hf", "second": "Si", "second_percent": 19, "third": "Zr", "third_percent": 35, "fourth": null, "fourth_percent": 0, "nitrogen": 0}, "nominal_atomic_percent": {"Hf": 15.33, "O": 66.67, "Si": 6.33, "Zr": 11.67}, "method": "One cell of this glass, which learned potentials quenched from the melt and DFT then relaxed. One cell's values scatter about the glass's. Springs kept the hot anions from pairing. So fast a quench leaves more disorder than a real glass has, and the composition may really crystallise or unmix. VASP then calculated the cells in r²SCAN+rVV10 at one k-point, without spin. A cell counts as relaxed if no force is over 0.15 eV/Å. A learned potential proposes how the ions follow a strain or a field, and directions in which it slides are pinned. That can leave one cell's modulus a fifth too high. The moduli are Voigt's averages, an upper bound. Neighbours are counted within 1.32 times the cation's usual distance to its three nearest anions, and their means are over the cations. The mean bond length averages each kind of bond's median. The formation energy is from the elements' crystals and molecules, whose runs had their own cutoff and k-meshes, with no correction. The electrons' responses are plain r²SCAN's. The spectrum is of independent electrons on a finer mesh, with the empty bands raised by HSE06's shift. Tauc's line is fitted where α is 30,000 to 200,000 per cm, and no gap is given where it ends well below the cells' lowest transitions. The index is at 633 nm, from ε∞ in a finite field, with that spectrum's dispersion.", "check_against_measurements": {"summary": "Against measurements on dense films and bulk glasses of oxides and oxynitrides, this method's mean error, and its root-mean-square error in a change, were: density 1% low and 5% (45 cases); Young's modulus 18% low and 21% (29 cases); index 1% high and 3% (34 cases); dielectric constant κ 3% low and 37% (76 cases); Tauc gap 13% low and 23% (31 cases, and 1 with no value). Over amorphous materials of all sorts, they were 1% high and 2% for 50 bond lengths, and 1% high and 13% for 53 coordination numbers. No formation energy or thermal conductivity was compared.", "properties": {"density": {"bar": "met", "least_change_taken_as_resolved": "12%"}, "Young's modulus": {"bar": "missed, with an error in a change of 21% (23% among films), against a bar of 11% and 64% for predicting no change", "least_change_taken_as_resolved": "26%"}, "refractive index": {"bar": "missed, with an error in a change of 4.1% among films, against a bar of 3.5% and 19% for predicting no change", "least_change_taken_as_resolved": "7%"}, "dielectric constant κ": {"bar": "missed, with an error in a change of 37% (45% among films), against a bar of 15% and 90% for predicting no change", "least_change_taken_as_resolved": "57%"}, "Tauc gap": {"bar": "missed, with an error in a change of 23%, against a bar of 9% and 39% for predicting no change", "least_change_taken_as_resolved": "26%"}, "mean bond length": {"bar": "missed, with an error in a change of 2.7% among films, against a bar of 2% and 22% for predicting no change", "least_change_taken_as_resolved": "4%"}, "mean coordination number": {"bar": "missed, with an error in a change of 13% (15% among films), against a bar of 10% and 69% for predicting no change", "least_change_taken_as_resolved": "17%"}}}, "known_limit": "In the comparison with measurements, five of nine films with much La or Zr had a calculated κ of 1.6 to 1.8 times the measured one, though two of LaLuO₃ had a third too little. So a rise in κ that comes from adding either may not be real.", "atoms_in_the_cell": {"Hf": 16, "O": 68, "Si": 6, "Zr": 12}, "density_g_per_cm3": 7.158, "youngs_modulus_gpa": 152.871, "mean_coordination": 6.265, "mean_bond_length_angstrom": 2.08, "formation_energy_ev_per_atom": -3.546, "static_dielectric_constant": 17.167, "refractive_index": 2.077, "tauc_gap_ev": 5.096, "bulk_modulus_gpa": 110.805, "shear_modulus_gpa": 60.183, "electronic_dielectric_constant": 4.187, "hse06_gap_between_levels_at_gamma_ev": 5.102, "failures": [], "structure_from_the_learned_potential": {"cubic_cell_side_angstrom": 10.685, "positions_angstrom": {"Hf": [[8.953, 2.686, 7.345], [0.012, 7.791, 2.262], [6.611, 2.845, 0.658], [0.595, 7.091, 6.436], [10.476, 10.646, 8.506], [8.812, 4.793, 2.83], [7.464, 7.633, 1.767], [8.481, 8.317, 8.105], [8.102, 5.468, 9.996], [6.709, 3.103, 5.06], [3.733, 0.898, 9.376], [8.654, 8.634, 4.653], [4.964, 8.702, 3.566], [4.715, 5.454, 10.617], [9.882, 2.681, 10.376], [5.12, 3.664, 7.929]], "O": [[2.958, 4.695, 0.522], [9.572, 6.835, 9.26], [6.674, 9.148, 8.45], [1.12, 9.619, 2.045], [2.024, 8.589, 5.996], [3.24, 4.946, 3.116], [8.879, 6.298, 1.098], [4.414, 6.949, 4.708], [2.224, 7.505, 2.708], [0.841, 7.654, 0.209], [2.682, 0.273, 0.412], [3.412, 2.52, 8.028], [5.564, 1.423, 5.504], [10.387, 4.028, 3.901], [10.364, 8.818, 7.449], [9.122, 9.522, 9.659], [4.74, 2.286, 10.663], [9.706, 1.25, 2.021], [2.762, 0.525, 5.766], [9.556, 10.402, 4.36], [8.145, 1.689, 5.593], [1.357, 5.818, 4.672], [7.524, 6.306, 8.108], [5.082, 9.115, 5.672], [8.065, 2.914, 3.37], [8.115, 1.696, 10.363], [1.98, 0.274, 8.316], [10.523, 2.787, 5.922], [2.153, 3.279, 5.344], [4.483, 0.026, 3.584], [5.153, 3.141, 3.713], [0.981, 1.153, 3.783], [4.402, 7.6, 7.487], [6.563, 6.807, 10.579], [4.29, 9.226, 1.662], [10.612, 0.682, 10.524], [8.691, 0.725, 7.884], [5.774, 4.521, 1.533], [5.351, 4.309, 6.094], [6.618, 1.106, 1.71], [0.872, 5.532, 2.066], [6.425, 4.204, 9.72], [7.151, 5.068, 3.919], [4.794, 0.208, 7.758], [0.838, 3.071, 0.951], [5.618, 7.028, 2.439], [0.071, 8.226, 4.4], [6.791, 2.41, 7.619], [8.953, 6.886, 3.371], [8.562, 3.912, 0.886], [7.872, 9.377, 6.312], [4.284, 5.189, 8.753], [9.018, 3.931, 8.974], [1.354, 6.959, 8.321], [0.359, 5.074, 6.633], [5.244, 10.623, 10.354], [9.181, 9.006, 1.92], [0.537, 5.12, 10.195], [8.097, 4.398, 6.27], [0.085, 2.19, 8.465], [6.967, 8.866, 3.526], [7.0, 9.208, 0.658], [3.426, 9.262, 9.333], [6.63, 6.853, 5.866], [9.095, 6.985, 6.207], [3.933, 7.291, 0.037], [0.312, 0.398, 6.468], [3.082, 1.78, 2.421]], "Si": [[5.15, 7.492, 6.083], [7.82, 5.959, 6.549], [1.425, 4.59, 0.778], [0.705, 4.214, 5.274], [0.465, 6.667, 9.612], [2.064, 5.976, 3.213]], "Zr": [[3.732, 1.81, 4.376], [9.585, 1.771, 4.082], [3.404, 9.452, 7.227], [2.622, 8.778, 0.588], [0.939, 10.097, 4.899], [5.188, 5.246, 3.438], [6.696, 0.368, 6.915], [5.476, 8.669, 9.952], [1.171, 1.001, 1.727], [8.523, 10.641, 0.706], [4.64, 0.628, 1.58], [1.636, 1.947, 6.951]]}}, "structure_relaxed_by_dft": {"cubic_cell_side_angstrom": 10.65, "positions_angstrom": {"Hf": [[8.92, 2.675, 7.316], [10.65, 7.762, 2.254], [6.612, 2.831, 0.693], [0.595, 7.072, 6.402], [10.439, 10.608, 8.47], [8.779, 4.791, 2.817], [7.415, 7.6, 1.752], [8.449, 8.287, 8.068], [8.08, 5.442, 9.953], [6.691, 3.067, 5.041], [3.72, 0.905, 9.367], [8.611, 8.601, 4.617], [4.923, 8.664, 3.559], [4.72, 5.42, 10.597], [9.851, 2.67, 10.341], [5.103, 3.675, 7.876]], "O": [[2.963, 4.656, 0.518], [9.541, 6.806, 9.207], [6.657, 9.139, 8.411], [1.106, 9.581, 2.068], [2.028, 8.564, 5.954], [3.235, 4.902, 3.107], [8.865, 6.289, 1.087], [4.377, 6.919, 4.722], [2.261, 7.485, 2.691], [0.829, 7.631, 0.21], [2.674, 0.262, 0.424], [3.403, 2.529, 8.022], [5.515, 1.419, 5.492], [10.35, 4.029, 3.88], [10.331, 8.787, 7.407], [9.1, 9.477, 9.619], [4.725, 2.279, 0.032], [9.667, 1.251, 2.005], [2.739, 0.529, 5.759], [9.523, 10.361, 4.326], [8.118, 1.651, 5.562], [1.359, 5.807, 4.657], [7.489, 6.267, 8.075], [5.065, 9.092, 5.662], [8.025, 2.911, 3.338], [8.082, 1.696, 10.322], [1.973, 0.274, 8.292], [10.487, 2.783, 5.894], [2.153, 3.283, 5.334], [4.434, 0.008, 3.578], [5.156, 3.109, 3.669], [0.971, 1.171, 3.781], [4.404, 7.598, 7.507], [6.534, 6.777, 10.538], [4.321, 9.187, 1.63], [10.58, 0.68, 10.484], [8.643, 0.718, 7.867], [5.807, 4.525, 1.551], [5.315, 4.32, 6.023], [6.62, 1.074, 1.719], [0.883, 5.523, 2.059], [6.398, 4.164, 9.692], [7.137, 5.059, 3.941], [4.767, 0.219, 7.743], [0.838, 3.055, 0.956], [5.573, 6.99, 2.44], [0.064, 8.183, 4.387], [6.768, 2.433, 7.542], [8.903, 6.855, 3.361], [8.547, 3.905, 0.874], [7.851, 9.349, 6.278], [4.294, 5.202, 8.716], [8.991, 3.919, 8.934], [1.367, 6.952, 8.288], [0.343, 5.064, 6.617], [5.244, 10.6, 10.313], [9.133, 8.969, 1.926], [0.543, 5.1, 10.157], [8.077, 4.37, 6.235], [0.077, 2.178, 8.434], [6.925, 8.839, 3.499], [6.975, 9.165, 0.635], [3.417, 9.243, 9.325], [6.61, 6.846, 5.845], [9.066, 6.959, 6.174], [3.906, 7.245, 0.039], [0.291, 0.411, 6.446], [3.061, 1.779, 2.418]], "Si": [[5.127, 7.471, 6.088], [7.797, 5.931, 6.511], [1.428, 4.567, 0.779], [0.701, 4.207, 5.255], [0.469, 6.648, 9.57], [2.082, 5.959, 3.205]], "Zr": [[3.714, 1.814, 4.367], [9.548, 1.759, 4.057], [3.372, 9.439, 7.216], [2.623, 8.729, 0.612], [0.928, 10.067, 4.875], [5.176, 5.224, 3.484], [6.673, 0.342, 6.902], [5.445, 8.633, 9.903], [1.171, 0.99, 1.723], [8.484, 10.599, 0.702], [4.633, 0.624, 1.581], [1.629, 1.955, 6.938]]}}, "run_times": ["melt and quench on the learned potential PET-MAD-S 1.6 (with VASP's single points, to correct its pressure), 6 runs (99 to 102 atoms): 3,474 to 5,646 s each on 4 vCPUs (Intel Xeon).", "r²SCAN+rVV10 relaxation in VASP, 6 runs (99 to 102 atoms): 346 to 2,097 s each on 16 vCPUs (AMD EPYC).", "r²SCAN response to a field in VASP, 4 runs (99 to 102 atoms): 1,687 to 2,616 s each on 16 vCPUs (AMD EPYC).", "r²SCAN+rVV10 force constants in VASP, 4 runs (99 to 102 atoms): 596 to 861 s each on 16 vCPUs (AMD EPYC, Intel Xeon).", "r²SCAN+rVV10 elastic constants in VASP, 6 runs (99 to 102 atoms): 692 to 1,069 s each on 16 vCPUs (AMD EPYC, Intel Xeon).", "HSE06 levels in VASP, 4 runs (99 to 102 atoms): 218 to 275 s each on 16 vCPUs (AMD EPYC).", "r²SCAN optical spectrum in VASP, 4 runs (99 to 102 atoms): 406 to 1,199 s each on 16 vCPUs (AMD EPYC, Intel Xeon)."]}